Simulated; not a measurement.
{"formula": "PdSe2S2", "space_group": "P-1", "property": "plasma frequency and Fermi velocity", "method": {"name": "r²SCAN", "program": "The DFT code and BoltzTraP2 26.3.1", "known_error": "In our tests on 28 metals, its plasma frequencies missed the measured ones by 13% in the median and were mostly too high, most of all in the magnets Fe and FeSn, at 1.7 and 2.6 times the measured."}, "notes": ["BoltzTraP2 interpolated the bands from 2841 irreducible k-points. The sums over the Fermi surface are at 300 K, without spin–orbit coupling. The plasma frequency is Drude's, unscreened. All electrons are taken to have one mean free path λ, which isn't calculated. Correlations that make electrons heavier are left out."], "values": {"plasma_frequency_eV": 3.89, "rms_fermi_velocity_1e5_m_per_s": 5.19, "resistivity_times_mean_free_path_1e-16_ohm_m2": 17.9, "lowest_plasma_frequency_eV": 3.07, "highest_plasma_frequency_eV": 4.5, "resistivity_times_mean_free_path_along_best_axis_1e-16_ohm_m2": 14.1, "resistivity_times_mean_free_path_along_worst_axis_1e-16_ohm_m2": 25.2}, "structure": {"cell": {"a": 3.921, "b": 4.903, "c": 5.734, "alpha": 102, "beta": 100.29, "gamma": 92.47}, "sites": [["Pd", "1a", 0, 0, 0], ["Se", "2i", 0.4523, 0.6455, 0.8628], ["S", "2i", 0.1211, 0.8765, 0.3866]], "relaxed_in": "r²SCAN", "starting_structure": "a calculated one from the Alexandria database"}, "ground_state": {"method": "r²SCAN", "program": "dft", "energy_above_hull_meV_per_atom": 94, "magnetic_order": "none"}, "notes_on_the_results": {"notes": ["The plasma frequency is 4.50 eV at 4° from the normal to the ac plane, 3.96 at 10° from the normal to the bc plane and 3.07 at 9° from c, with a root mean square of 3.89. On their own k-mesh, these sums have 0.45 states per eV and atom at the Fermi level.", "The resistivity times λ is 14.1 × 10⁻¹⁶ Ω m² at 6° from the normal to the ac plane, 17.5 at 13° from the normal to the bc plane and 25.2 at 14° from c, with a harmonic mean of 17.9."]}, "run_times": {"this_property": ["r²SCAN single point with band energies, 6 runs (5 atoms, 420 k-points): from 10 s (bands at 351 k-points) to 14 s (bands at 1,421 k-points) on 16 vCPUs (AMD EPYC), summing to 70 s.", "BoltzTraP2, band interpolation and Boltzmann transport, 3 runs (5 atoms, 3 bands): from 4 s (351 irreducible k-points) to 29 s (2,841 irreducible k-points) on 4 vCPUs (Intel Xeon), summing to 38 s.", "Together these used 21 vCPU-minutes."]}}